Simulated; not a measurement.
{"material": "amorphous SiO₂/largely crystalline HfO₂ with an oxide layer of 50% Be and 50% Tm", "family": "dipole layers between amorphous silica and largely crystalline hafnia", "design": {"dopant": "Be", "codopant": "Tm", "share": 50}, "added_cations_1e14_per_cm2": {"Be": 3.63, "Tm": 3.63}, "method": "Learned potentials made this structure. NEP89 quenched the two films, and PET-MAD relaxed them, and then, with every mass set to 25 u, melted the middle of the stack at 5000 K, held it at 3200 K for 4.5 ps, cooled it to 1400 K in 9 ps and then to 100 K, and relaxed it. r²SCAN in our DFT code at 500 eV (PAW, Γ point, dipole correction) then relaxed it for up to 12 steps, towards 0.12 eV/Å. Atoms tagged 0 stayed where the potentials put them, and those tagged 2 moved as one body. The undoped stacks' and crystalline oxides' values were calculated beforehand in our DFT code, with the same PAW files. A threshold shift is the vacuum step of a blank, which is the same stack with a layer of HfO₂, less this stack's. The learned potential is poor for open 4f shells, so it melted Lu in place of Tm, and only the DFT relaxation tells the two apart. There Tm is trivalent, with its 4f electrons held in the core, so their levels are left out of the gap.", "check_against_measurements": "This method missed its check: for six elements, differences between mean shifts were 0.32 V off, where 0.25 was allowed and predicting no change gives 0.44. That supports a large change's direction, and not its size. The other quantities are unchecked. No measured shift was compared for Be. No measured shift was compared for Tm.", "limits": "There is no silicon channel, gate metal or fixed charge, and the layer was put at the interface by hand. The potentials have no explicit long-range electrostatics. PET-MAD's energies favour large dipoles more than r²SCAN's do, so it probably exaggerates differences between layers. The slab's free faces can set its gap. The melt's height is fixed by an assumed volume for each oxide, which the added thickness mostly repeats.", "note": "This is one small glass. Its step scatters from glass to glass by 0.6 to 1.2 V, depending on the layer, so only the mean of many is a prediction. A state's shares are as our DFT code divides it among the atoms, and another division would give other shares.", "caution": "Some of these results are doubtful; see the notes after them.", "zero_of_the_shifts": "The blank only adds HfO₂ to HfO₂, which should shift nothing, yet its vacuum step lies 0.26 ± 0.05 V from that of the stack with no layer, for an unknown cause. So the zero of these shifts is unsure by about that much, and those from the blank were mostly more negative than the measured ones. This layer's mean shift is negative from the blank and positive from the stack with no layer, so the calculation doesn't show which way it moves a threshold.", "threshold_shift_of_all_cells_V": {"mean": -0.06, "standard_error": 0.083, "cells": 127, "mean_from_the_stack_with_no_layer": 0.203}, "r2SCAN": {"vacuum_step_hafnia_less_silica_eV": -1.401, "slab_gap_eV": 4.204, "highest_filled_state_shares": {"O": 0.95, "Si": 0.0, "Hf": 0.04, "Be": 0.0, "Tm": 0.01}, "lowest_empty_state_shares": {"O": 0.4, "Si": 0.0, "Hf": 0.57, "Be": 0.0, "Tm": 0.03}, "threshold_shift_V": 0.947, "largest_force_left_eV_per_angstrom": 0.277, "dopants": {"Be": {"effective_coordination_number": 2.88, "oxygen_bond_angstrom": 1.538, "share_of_its_oxygens_on_Si": 0.55, "share_of_its_oxygens_on_Hf": 0.45}, "Tm": {"effective_coordination_number": 5.89, "oxygen_bond_angstrom": 2.243, "share_of_its_oxygens_on_Si": 0.32, "share_of_its_oxygens_on_Hf": 0.73}}, "Si_O_Si_bridges": 41, "oxygens_on_one_Si": 14, "O_O_bonds": 0}, "structure_from_the_learned_potentials": {"cell_angstrom": [10.5, 10.5, 29.0], "elements": "O O Si Si Si O O O Si O O Si O O Si O Si O Si Si O O O O O Si O Si O O O O Si O Si Si O O Si O O O O Si O O O O O O Si O O Si O O O O O O Si O Si O Si Si O O O Si Si O O O O O O O Hf O O Hf O Hf O Hf Hf O Hf O Hf Hf O O Hf O O O Hf O O O O O O Hf O O Hf O O Hf O O Hf O Hf O Hf O Hf Hf Hf O Hf O Hf O O O Hf O O O O O O O O O Hf O O Hf Be O O Be O Tm Tm O O O O Tm Tm Be O Be O O", "tags": "111000111001100110111010000111100000001000100111101011110011111010111000221111211121221112211211222122211221112111112111122122111212121122111112111111111111111111", "positions_angstrom": [[4.818, 7.909, 12.654], [10.307, 1.169, 9.841], [0.882, 6.592, 11.236], [5.177, 0.056, 7.127], [10.236, 8.836, 7.513], [8.065, 0.122, 8.826], [0.695, 5.114, 11.891], [2.906, 9.507, 13.032], [8.136, 4.197, 12.65], [1.141, 4.42, 7.907], [4.697, 5.555, 5.946], [2.16, 2.276, 14.015], [1.809, 1.345, 15.278], [2.021, 5.082, 5.542], [1.091, 3.98, 6.34], [1.977, 0.3, 10.936], [6.421, 7.964, 13.052], [6.965, 6.523, 7.09], [9.301, 10.355, 9.86], [4.731, 4.049, 9.589], [1.127, 6.376, 9.653], [5.476, 10.496, 8.69], [8.198, 6.808, 9.498], [4.266, 1.364, 6.728], [8.49, 2.088, 7.097], [3.159, 6.142, 6.072], [2.283, 10.496, 5.756], [5.357, 1.036, 9.97], [8.666, 3.094, 11.5], [1.597, 2.784, 10.27], [5.496, 4.391, 10.937], [9.384, 10.019, 6.717], [2.674, 8.983, 6.27], [4.204, 9.258, 6.848], [2.622, 1.268, 6.74], [8.585, 3.684, 6.754], [8.774, 4.814, 7.934], [2.877, 6.382, 7.66], [1.465, 1.27, 9.736], [6.706, 0.15, 6.521], [2.934, 7.616, 5.388], [1.292, 8.655, 7.102], [9.67, 10.05, 14.072], [8.154, 0.487, 7.248], [1.854, 2.555, 6.162], [8.89, 10.118, 11.425], [3.235, 4.719, 9.564], [4.684, 1.188, 16.85], [4.583, 2.403, 9.473], [9.471, 7.399, 7.32], [3.403, 5.208, 14.502], [7.084, 4.106, 6.163], [7.105, 9.407, 13.455], [8.427, 10.27, 13.044], [6.715, 1.452, 10.668], [9.122, 3.968, 13.903], [10.009, 3.853, 5.907], [5.543, 4.683, 8.31], [1.33, 8.816, 15.803], [9.971, 7.393, 11.407], [8.432, 6.917, 11.073], [4.274, 4.936, 13.241], [3.186, 0.277, 12.034], [2.164, 1.002, 8.3], [3.24, 7.905, 12.941], [2.068, 5.464, 8.723], [0.779, 2.418, 13.17], [4.516, 0.238, 11.147], [6.68, 3.766, 13.206], [8.352, 6.4, 7.952], [6.032, 5.204, 6.836], [10.206, 9.215, 9.094], [9.372, 3.332, 21.967], [1.866, 10.192, 21.348], [7.169, 0.648, 18.732], [10.146, 3.499, 17.871], [4.562, 1.398, 19.935], [2.313, 3.44, 17.76], [3.308, 8.593, 21.797], [7.439, 8.771, 16.728], [4.826, 6.774, 18.105], [0.213, 3.28, 11.539], [9.95, 8.676, 23.612], [5.84, 3.693, 20.574], [1.896, 1.598, 23.273], [3.077, 1.556, 21.61], [0.31, 0.03, 15.639], [7.647, 4.399, 19.962], [6.121, 10.302, 17.114], [4.126, 3.374, 21.763], [8.683, 1.413, 21.762], [0.688, 0.09, 19.579], [10.046, 6.778, 17.94], [6.807, 4.748, 22.508], [6.021, 10.495, 20.583], [4.778, 3.721, 18.756], [9.763, 7.026, 21.726], [7.209, 7.739, 23.538], [5.934, 6.612, 22.586], [2.408, 10.417, 18.215], [9.877, 10.167, 21.472], [1.501, 3.548, 21.474], [1.977, 8.644, 23.427], [6.83, 1.996, 21.116], [7.636, 3.386, 17.277], [0.623, 6.919, 23.187], [1.72, 6.808, 21.488], [1.97, 1.79, 19.814], [6.048, 7.381, 19.649], [2.372, 5.117, 19.69], [1.889, 5.023, 23.496], [3.561, 1.826, 18.258], [9.663, 1.989, 15.816], [3.247, 1.616, 13.008], [8.675, 1.738, 17.763], [6.606, 6.941, 14.257], [8.716, 5.236, 21.728], [0.225, 8.676, 19.486], [0.944, 3.55, 19.416], [2.271, 6.901, 17.755], [1.079, 6.884, 19.448], [3.02, 5.169, 21.788], [0.508, 3.381, 23.168], [5.02, 5.726, 20.696], [8.379, 8.536, 22.133], [9.892, 1.416, 23.455], [3.406, 8.642, 17.888], [10.186, 5.169, 19.906], [7.591, 8.909, 19.996], [7.376, 10.329, 22.131], [3.594, 5.156, 17.955], [9.913, 5.206, 23.508], [7.205, 7.762, 11.639], [5.393, 8.384, 21.35], [7.42, 6.804, 21.146], [2.95, 8.148, 19.861], [3.938, 6.759, 22.848], [4.304, 0.017, 22.035], [9.77, 1.65, 19.779], [7.408, 6.656, 18.266], [8.633, 4.98, 18.235], [10.036, 10.488, 17.62], [0.798, 6.096, 15.567], [0.684, 10.266, 23.061], [7.604, 1.903, 11.728], [4.078, 5.291, 15.967], [8.288, 5.54, 11.865], [5.403, 4.368, 12.423], [8.977, 5.355, 16.222], [0.059, 3.984, 15.53], [6.19, 7.139, 16.289], [2.866, 6.907, 14.297], [5.215, 9.307, 18.896], [7.459, 0.922, 16.193], [4.757, 8.8, 16.37], [7.67, 2.592, 14.999], [8.819, 8.546, 18.306], [1.622, 7.365, 15.392], [2.334, 3.868, 14.577], [10.099, 6.364, 16.454], [2.186, 7.332, 11.851], [7.905, 1.316, 13.162]]}, "structure_after_r2SCAN": {"cell_angstrom": [10.5, 10.5, 29.0], "elements": "O O Si Si Si O O O Si O O Si O O Si O Si O Si Si O O O O O Si O Si O O O O Si O Si Si O O Si O O O O Si O O O O O O Si O O Si O O O O O O Si O Si O Si Si O O O Si Si O O O O O O O Hf O O Hf O Hf O Hf Hf O Hf O Hf Hf O O Hf O O O Hf O O O O O O Hf O O Hf O O Hf O O Hf O Hf O Hf O Hf Hf Hf O Hf O Hf O O O Hf O O O O O O O O O Hf O O Hf Be O O Be O Tm Tm O O O O Tm Tm Be O Be O O", "tags": "111000111001100110111010000111100000001000100111101011110011111010111000221111211121221112211211222122211221112111112111122122111212121122111112111111111111111111", "positions_angstrom": [[4.726, 7.997, 12.462], [10.307, 1.193, 9.799], [0.844, 6.66, 11.147], [5.177, 0.056, 7.127], [10.236, 8.836, 7.513], [8.065, 0.122, 8.826], [0.677, 5.184, 11.811], [2.834, 9.548, 13.004], [8.143, 4.339, 12.48], [1.141, 4.42, 7.907], [4.697, 5.555, 5.946], [2.1, 2.307, 13.873], [1.599, 1.558, 15.229], [2.021, 5.082, 5.542], [1.091, 3.98, 6.34], [1.996, 0.389, 10.915], [6.325, 8.129, 12.821], [6.965, 6.523, 7.09], [9.318, 10.378, 9.827], [4.717, 4.055, 9.564], [1.076, 6.4, 9.571], [5.476, 10.496, 8.69], [8.199, 6.796, 9.481], [4.266, 1.364, 6.728], [8.49, 2.088, 7.097], [3.159, 6.142, 6.072], [2.283, 10.496, 5.756], [5.319, 1.058, 9.939], [8.544, 3.321, 11.212], [1.526, 2.872, 10.227], [5.569, 4.402, 10.85], [9.384, 10.019, 6.717], [2.674, 8.983, 6.27], [4.204, 9.258, 6.848], [2.622, 1.268, 6.74], [8.585, 3.684, 6.754], [8.774, 4.814, 7.934], [2.877, 6.382, 7.66], [1.46, 1.346, 9.722], [6.706, 0.15, 6.521], [2.934, 7.616, 5.388], [1.292, 8.655, 7.102], [9.489, 10.093, 14.003], [8.154, 0.487, 7.248], [1.854, 2.555, 6.162], [8.881, 10.156, 11.374], [3.231, 4.747, 9.586], [4.216, 1.26, 16.458], [4.509, 2.413, 9.463], [9.471, 7.399, 7.32], [3.29, 5.261, 14.238], [7.084, 4.106, 6.163], [6.922, 9.599, 13.261], [8.3, 10.408, 12.919], [6.698, 1.505, 10.548], [9.27, 3.899, 13.556], [10.009, 3.853, 5.907], [5.543, 4.683, 8.31], [1.202, 8.894, 15.778], [9.973, 7.524, 11.332], [8.428, 7.078, 11.025], [4.208, 4.971, 13.024], [3.186, 0.307, 12.014], [2.164, 1.002, 8.3], [3.158, 7.95, 12.838], [2.068, 5.464, 8.723], [0.774, 2.284, 12.955], [4.531, 0.258, 11.15], [6.699, 3.988, 13.121], [8.352, 6.4, 7.952], [6.032, 5.204, 6.836], [10.206, 9.215, 9.094], [8.9, 3.407, 21.538], [1.395, 10.267, 20.92], [6.673, 0.719, 18.356], [9.708, 3.493, 17.606], [4.004, 1.407, 19.489], [1.85, 3.619, 17.291], [2.837, 8.668, 21.368], [6.961, 8.867, 16.356], [4.339, 6.941, 17.725], [0.121, 3.362, 11.485], [9.479, 8.751, 23.183], [5.415, 3.793, 20.214], [1.425, 1.672, 22.844], [2.606, 1.631, 21.182], [0.118, 0.144, 15.512], [7.228, 4.474, 19.576], [5.691, 10.422, 16.688], [3.654, 3.449, 21.334], [8.212, 1.488, 21.334], [0.182, 0.143, 19.215], [9.605, 6.786, 17.397], [6.336, 4.823, 22.079], [5.53, 10.581, 20.143], [4.347, 3.743, 18.407], [9.291, 7.101, 21.297], [6.738, 7.814, 23.109], [5.462, 6.687, 22.158], [1.895, 10.563, 17.788], [9.406, 10.242, 21.043], [1.03, 3.623, 21.045], [1.506, 8.719, 22.998], [6.332, 2.07, 20.704], [7.202, 3.412, 17.035], [0.152, 6.994, 22.758], [1.249, 6.883, 21.059], [1.44, 1.888, 19.389], [5.594, 7.514, 19.218], [1.966, 5.244, 19.266], [1.418, 5.098, 23.067], [3.044, 1.886, 17.8], [9.434, 1.989, 15.629], [3.285, 1.614, 13.034], [8.223, 1.752, 17.478], [6.538, 7.077, 13.997], [8.245, 5.311, 21.299], [-0.256, 8.699, 19.091], [0.555, 3.696, 19.026], [1.856, 6.926, 17.177], [0.652, 6.975, 18.982], [2.549, 5.244, 21.359], [0.037, 3.456, 22.739], [4.551, 5.81, 20.258], [7.908, 8.61, 21.704], [9.421, 1.49, 23.026], [2.907, 8.784, 17.366], [9.766, 5.307, 19.488], [7.147, 8.965, 19.55], [6.905, 10.404, 21.702], [3.302, 5.219, 17.628], [9.442, 5.281, 23.079], [7.163, 7.962, 11.441], [4.922, 8.459, 20.921], [6.942, 6.882, 20.726], [2.436, 8.234, 19.378], [3.467, 6.834, 22.42], [3.833, 0.092, 21.606], [9.217, 1.638, 19.425], [6.949, 6.675, 17.815], [8.214, 5.021, 17.84], [9.58, 10.486, 17.316], [0.414, 6.099, 15.187], [0.213, 10.34, 22.632], [7.606, 2.058, 11.525], [3.984, 5.268, 15.71], [8.276, 5.796, 11.956], [5.423, 4.49, 12.311], [8.632, 5.081, 15.794], [0.075, 3.87, 15.405], [5.716, 7.215, 15.898], [2.798, 6.898, 14.131], [4.759, 9.418, 18.465], [7.051, 1.082, 15.832], [4.32, 8.913, 15.934], [7.57, 2.856, 14.801], [8.378, 8.55, 17.85], [1.282, 7.286, 15.659], [2.224, 3.932, 14.319], [9.619, 6.236, 15.918], [2.153, 7.422, 11.694], [7.894, 1.482, 12.961]]}, "notes_on_the_results": {"known_limit": "Where our DFT code holds a lanthanide's 4f shell in the core, it uses pslibrary's PAW files with an added f projector. That projector was set by agreement with VASP, so a repeat in VASP isn't wholly independent. "}, "run_times": ["melt and quench of 2 cells with the learned potential PET-MAD, 64 runs (162 atoms): 2,083 to 5,245 s each on 4 vCPUs (AMD EPYC, Intel Xeon).", "r²SCAN relaxation in our DFT code, 128 runs (162 atoms): 116 to 1,040 s each on 16 vCPUs (AMD EPYC, Intel Xeon).", "HSE06 single point in our DFT code, 4 runs (162 atoms): 441 to 1,067 s each on 16 vCPUs (AMD EPYC, Intel Xeon)."]}